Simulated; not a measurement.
{"formula": "YNi4Pt8", "space_group": "I4/mmm", "property": "plasma frequency and Fermi velocity", "method": {"name": "r²SCAN", "program": "The DFT code and BoltzTraP2 26.3.1", "known_error": "In our tests on 28 metals, its plasma frequencies missed the measured ones by 13% in the median and were mostly too high, most of all in the magnets Fe and FeSn, at 1.7 and 2.6 times the measured."}, "notes": ["BoltzTraP2 interpolated the bands from 1765 irreducible k-points. The sums over the Fermi surface are at 300 K, without spin–orbit coupling. The plasma frequency is Drude's, unscreened. All electrons are taken to have one mean free path λ, which isn't calculated. Correlations that make electrons heavier are left out.", "These are the figures of the magnetic order that is given, and can change much with that order.", "The remaining notes are on the crystal's structure and ground state.", "r²SCAN can give a metal moments that are too large, or that the real one lacks, and can choose the wrong order."], "structure": {"cell": {"a": 8.755, "c": 5.057}, "sites": [["Y", "2a", 0, 0, 0], ["Ni", "8f", 0.25, 0.25, 0.25], ["Pt", "8i", 0.3407, 0, 0], ["Pt", "8j", 0.2793, 0.5, 0]], "relaxed_in": "r²SCAN", "starting_structure": "a calculated one from the Alexandria database"}, "values": {"plasma_frequency_eV": 3.99, "rms_fermi_velocity_1e5_m_per_s": 3.14, "resistivity_times_mean_free_path_1e-16_ohm_m2": 12.2, "lowest_plasma_frequency_eV": 3.74, "highest_plasma_frequency_eV": 4.45, "resistivity_times_mean_free_path_along_best_axis_1e-16_ohm_m2": 9.47, "resistivity_times_mean_free_path_along_worst_axis_1e-16_ohm_m2": 14.3, "spin_polarisation_of_current_percent": 21}, "ground_state": {"method": "r²SCAN", "program": "dft", "energy_above_hull_meV_per_atom": 53, "magnetic_order": "ferromagnetic"}, "notes_on_the_results": {"notes": ["The plasma frequency is 3.74 eV in the ab plane and 4.45 along c, with a root mean square of 3.99.", "The resistivity times λ is 14.3 × 10⁻¹⁶ Ω m² in the ab plane and 9.47 along c, with a harmonic mean of 12.2.", "The mean plasma frequency is 3.11 eV for the majority spin and 2.50 eV for the minority spin, which add in squares. In these sums the two spins have 0.14 and 0.78 states per eV and atom, with root-mean-square velocities of 6.32 and 2.14 × 10⁵ m/s. With one relaxation time, the current's spin polarisation is 21%, in favour of the majority spin."]}, "run_times": {"this_property": ["r²SCAN single point with band energies, 15 runs (13 atoms, 640 k-points, spin-polarised): from 24 s (bands at 238 k-points) to 73 s (bands at 353 k-points) on 16 vCPUs, summing to 11 min.", "BoltzTraP2, band interpolation and Boltzmann transport, 5 runs (13 atoms): from 8 s (21 bands, 120 irreducible k-points) to 32 s (21 bands, 1,765 irreducible k-points) on 4 vCPUs (AMD EPYC), summing to 76 s.", "Together these used 2.9 vCPU-hours."]}}